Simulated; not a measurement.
{"formula": "W2FePt", "space_group": "P4/mmm", "property": "relaxed structure and formation energy", "method": {"name": "r²SCAN", "program": "our DFT code", "known_error": "On magnetic metals in our tests, it missed measured formation enthalpies by 0.08 eV per atom and volumes by 2% on average. Its competing phases and elements may have used any of our builds. Put on one zero, their energies agreed within 0.13 meV per atom in nine of ten, but about one magnetic run in fifty ended in another state."}, "notes": ["A learned potential took the relaxation's first steps, and DFT finished it. No distortion of lower symmetry was looked for, except any that an order of spins or orbitals brings, so the crystal may be unstable against one.", "The values with spin–orbit coupling rest on a further run, with no atom moved and the spins started along c. All the others leave it out. In our tests on six compounds, our DFT code and VASP differed by 0.01 eV per atom on average in the coupling's effect on the formation energy.", "The hull is built from a list of measured and predicted phases of these elements, in the same method. Most of those were relaxed by a learned potential and then loosely by DFT, which in a few left the potential's cell as it was.", "In our tests the cohesive energies of 22 transition metals missed by 0.4 eV per atom on average, and a compound carries its elements' errors in proportion.", "The states at the Fermi level are averaged over about 0.1 eV.", "The formation energy is relative to bcc W, ferromagnetic bcc Fe and fcc Pt.", "Our list of phases has no other structure of this formula, so none was compared.", "r²SCAN puts the magnetic metals Cr, Fe and Co too low in energy beside many of their compounds, so one that has been made can seem unstable, most of all where that element is among its competing phases. In our tests, the formation energies of CoSb, Co₂P, Zr₂Co, HfCo₂, FeGe, FeSi and Cr₃Si lay about 0.1 to 0.2 eV per atom above measured ones, but those of Pt's alloys with Cr or Fe (CrPt₃, FePt, FePt₃ and Fe₃Pt) lay about as far below.", "r²SCAN can give a metal moments that are too large, or that the real one lacks, and can choose the wrong order."], "caution": "Some of these results are doubtful; see the notes after them.", "structure": {"cell": {"a": 3.775, "c": 4.087}, "sites": [["W", "2e", 0, 0.5, 0.5], ["Fe", "1a", 0, 0, 0], ["Pt", "1c", 0.5, 0.5, 0]], "relaxed_in": "r²SCAN", "before_relaxation": {"source": "a calculated one from the Alexandria database", "space_group": "P4/mmm", "cell": {"a": 3.85, "c": 3.905}, "sites": [["W", "2e", 0, 0.5, 0.5], ["Fe", "1a", 0, 0, 0], ["Pt", "1c", 0.5, 0.5, 0]]}}, "values": {"formation_energy_eV_per_atom": 0.02, "energy_above_hull_meV_per_atom": 190, "cohesive_energy_eV_per_atom": 6.55, "band_gap_eV": 0.0, "states_at_fermi_level_per_eV_per_atom": 0.47, "unenhanced_sommerfeld_coefficient_mJ_per_K2_per_mol_of_atoms": 1.11, "density_g_per_cm3": 17.64, "volume_Å3_per_atom": 14.56, "magnetic_order": "antiferromagnetic", "kind_of_order_is_decided_in_this_method": true, "net_moment_μB_per_formula_unit": 0.0, "formation_energy_with_spin_orbit_eV_per_atom": 0.031, "band_gap_with_spin_orbit_eV": 0.0, "states_at_fermi_level_with_spin_orbit_per_eV_per_atom": 0.48, "dimensions_of_bonding": 3, "is_polar": false, "nearest_neighbours_Å": {"Fe–Pt": 2.67, "W–W": 2.67}, "neighbours": {"W": "4 W at 2.67 Å, 4 Fe at 2.78 Å and 4 Pt at 2.78 Å [cuboctahedron]", "Fe": "4 Pt at 2.67 Å and 8 W at 2.78 Å [cuboctahedron]", "Pt": "4 Fe at 2.67 Å and 8 W at 2.78 Å [cuboctahedron]"}, "shortest_distances_of_other_pairs_Å": {"Fe–Fe": 3.78, "Pt–Pt": 3.78}, "lowest_mixture_of_other_formulas": [{"formula": "FePt", "space_group": "P4/mmm", "share_of_atoms": 0.5, "formation_energy_eV_per_atom": -0.341, "structure_is_from": "the Materials Project"}, {"formula": "W", "share_of_atoms": 0.5}], "energy_above_that_mixture_meV_per_atom": 190}, "notes_on_the_results": {"notes": ["Against the structure on which the magnetic orders were first compared, the lowest one's relaxation strains the crystal by up to 2.5%."]}, "run_times": {"relaxation_and_ground_state": ["The learned potential PET-OMat, first guess at the structure, which DFT may not use (4 atoms): 12 s on 4 vCPUs (AMD EPYC).", "Our DFT code, r²SCAN single point, 15 runs: from 5 s (4 atoms, 150 k-points, spin-polarised) to 25 s (8 atoms, 726 k-points, spin-polarised) on 4 vCPUs (AMD EPYC), summing to 2.4 min.", "Our DFT code, r²SCAN single point (16 atoms, 180 k-points, spin-polarised, light settings): 14 s on 16 vCPUs (AMD EPYC).", "Our DFT code, r²SCAN relaxation (4 atoms, 640 k-points, spin-polarised, 6 steps): 17 s on 4 vCPUs (AMD EPYC).", "Our DFT code, r²SCAN relaxation, 3 runs (spin-polarised): from 12 s (8 atoms, 300 k-points, 5 steps) to 31 s (4 atoms, 3,456 k-points, 8 steps) on 16 vCPUs (AMD EPYC), summing to 58 s.", "Our DFT code, r²SCAN single point with band energies (8 atoms, 726 k-points, bands at 175 k-points, spin-polarised): 14 s on 16 vCPUs (AMD EPYC).", "Our DFT code, r²SCAN single point with density of states (8 atoms, 216 k-points, 1,728-point k-mesh for the density of states, spin-polarised): 13 s on 16 vCPUs (Intel Xeon).", "Our DFT code, r²SCAN+SOC single point with density of states (8 atoms, 216 k-points, 1,728-point k-mesh for the density of states): 24 s on 16 vCPUs (AMD EPYC).", "Together these used 44 vCPU-minutes."]}}